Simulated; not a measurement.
{"formula": "NaPbSI", "space_group": "R3m", "property": "effective masses", "method": {"name": "r²SCAN+rVV10 without spin–orbit coupling or phonons, as the bare bands' conductivity masses, averaged over each edge's carriers at 300 K", "program": "The DFT code and BoltzTraP2 26.3.1", "known_error": "Without spin–orbit coupling, masses in compounds of Tl, Pb, Bi, Po or At can be far off, and in our tests on two lead chalcogenides were about four times the measured ones or more."}, "notes": ["A carrier's mass is the harmonic mean over directions.", "The distance to the next band is the least at one k-point, among the states within 0.1 eV of the edge.", "Spin–orbit coupling on its heavy atoms can change the masses markedly.", "Coordinates of k are in the reciprocal axes of the conventional cell.", "The remaining notes are on the crystal's structure and ground state.", "Without spin–orbit coupling, the gap in r²SCAN+rVV10 of a halide of Tl or Pb is typically about 10% too narrow.", "With spin–orbit coupling a gap in r²SCAN+rVV10 is usually too narrow, so it needn't be nearer the real one than the gap without."], "values": {"electron_mass_mₑ": 0.48, "electron_masses_by_direction_mₑ": {"in the ab plane": 0.52, "along c": 0.41}, "electron_density_of_states_mass_mₑ": 1.7, "effective_density_of_conduction_states_at_300_K_per_cm3": 5.8e+19, "conduction_bottom_at": "zone-boundary point k = (0, 0.5, 1)", "distance_to_the_next_conduction_band_eV": 1.41, "hole_mass_mₑ": 1.2, "hole_masses_by_direction_mₑ": {"in the ab plane": 1.2, "along c": 1.1}, "hole_density_of_states_mass_mₑ": 3.4, "effective_density_of_valence_states_at_300_K_per_cm3": 1.6e+20, "valence_top_at": "near k = (0.05, 0.08, 1.46)", "distance_to_the_next_valence_band_eV": 0.57}, "structure": {"cell": {"a": 4.256, "c": 22.361}, "sites": [["Na", "3a", 0, 0, 0], ["Pb", "3a", 0, 0, 0.4699], ["S", "3a", 0, 0, 0.7385], ["I", "3a", 0, 0, 0.2438]], "relaxed_in": "r²SCAN+rVV10", "starting_structure": "a calculated one from the Alexandria database"}, "ground_state": {"method": "r²SCAN+rVV10", "program": "dft", "energy_above_hull_meV_per_atom": 48, "magnetic_order": "none"}, "run_times": {"this_property": ["r²SCAN+rVV10 single point with band energies, 7 runs (4 atoms, 81 k-points): from 6 s (bands at 1 k-point) to 31 s (bands at 320 k-points) on 4 vCPUs (Intel Xeon), summing to 2.2 min.", "BoltzTraP2, band interpolation and Boltzmann transport (4 atoms, 2 bands, 733 irreducible k-points): 32 s on 4 vCPUs (AMD EPYC).", "Together these used 11 vCPU-minutes."]}}